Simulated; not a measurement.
{"formula": "BaMnIrO6", "space_group": "P312", "property": "phonon spectrum", "method": {"name": "harmonic phonons by finite displacements in r²SCAN+U", "program": "The DFT code for the forces and phonopy 4.13 for the interpolation, with our own scripts for the force constants and sums", "known_error": "In our tests of r²SCAN on magnetic insulators, mostly with a U, the highest optical frequency at Γ, without any longitudinal shift, was typically 1% from the measured one and at worst 35% (17 crystals), and the entropy, which lacks the spins' part, up to 22% too low (4)."}, "notes": ["The force constants are from frozen waves at 4 distinct wavevectors, on a superlattice that is at least 10 Å across.", "The LO–TO splitting is from Born charges and ε∞ found by perturbation theory with PBEsol+U, on the crystal as relaxed in PBEsol+U, with a U of 2.5 eV on Ir and 3.9 eV on Mn, so the longitudinal modes and the highest frequency are less sure than the rest.", "The sums over the modes are given whether or not the crystal survives to each temperature, and leave out anharmonicity, thermal expansion and the spins' part.", "An instability between the calculated wavevectors could be missed, as could a weak one to a uniform strain.", "The Debye temperature is that of a Debye spectrum with the same mean frequency, and can lie far from the usual one, which rests on the sound waves.", "The dispersion's lines are in the reciprocal axes of the conventional cell, and run from Γ up to the wave that doubles the primitive cell. A point with * is interpolated, which is least sure for the lowest branches, and can make a real mode imaginary. At ζ = 0 the longitudinal modes have their shift for that direction.", "The values leave out spin–orbit coupling.", "The remaining notes are on the crystal's structure and ground state.", "The magnetic orders were compared without spin–orbit coupling, which is strong on Ir, and can change which is lowest.", "r²SCAN+U can choose the wrong magnetic order, or give one to a crystal that really has none."], "caution": "The crystal's structure or ground state is in some doubt; see the notes after the results.", "values": {"has_imaginary_modes": false, "highest_frequency_cm-1": 715, "optical_frequencies_at_gamma_cm-1": [88, 88, 111, 182, 218, 218, 258, 305, 305, 309, 348, 348, 462, 462, 492, 492, 496, 581, 581, 603, 605, 626, 626, 715], "frequencies_at_zone_boundary_cm-1": {"L": [39, 68, 78, 101, 111, 138, 174, 221, 221, 264, 267, 282, 299, 351, 353, 458, 493, 501, 508, 552, 586, 586, 588, 606, 646, 665, 707], "A": [53, 53, 74, 74, 89, 149, 189, 210, 210, 265, 302, 308, 308, 349, 349, 465, 465, 495, 495, 502, 586, 586, 604, 615, 615, 671, 710], "M": [53, 59, 86, 99, 107, 137, 172, 220, 226, 267, 267, 287, 296, 348, 349, 459, 497, 500, 501, 559, 574, 587, 596, 614, 626, 686, 707]}, "dispersion_cm-1": {"(ζ, 0, 0)": {"ζ = 0": [0, 0, 0, 88, 97, 111, 182, 218, 218, 258, 305, 309, 310, 349, 352, 462, 490, 492, 496, 564, 581, 593, 603, 605, 626, 664, 715], "ζ = 1/4*": [32, 55, 81, 83, 108, 121, 169, 217, 222, 260, 284, 303, 309, 346, 347, 459, 489, 497, 504, 560, 576, 589, 601, 611, 627, 674, 712], "ζ = 1/2": [53, 59, 86, 99, 107, 137, 172, 220, 226, 267, 267, 287, 296, 348, 349, 459, 497, 500, 501, 559, 574, 587, 596, 614, 626, 686, 707]}, "(ζ, ζ, 0)": {"ζ = 0": [0, 0, 0, 88, 97, 111, 182, 218, 218, 258, 305, 309, 310, 349, 352, 462, 490, 492, 496, 564, 581, 593, 603, 605, 626, 664, 715], "ζ = 1/3*": [67, 70, 98, 107, 119, 126, 178, 199, 224, 255, 278, 294, 311, 328, 358, 473, 492, 493, 501, 546, 585, 587, 592, 594, 651, 680, 708], "ζ = 1/2": [53, 59, 86, 99, 107, 137, 172, 220, 226, 267, 267, 287, 296, 348, 349, 459, 497, 500, 501, 559, 574, 587, 596, 614, 626, 686, 707]}, "(0, 0, ζ)": {"ζ = 0": [0, 0, 0, 88, 88, 150, 184, 218, 218, 266, 305, 305, 309, 349, 349, 462, 462, 492, 492, 502, 581, 581, 605, 626, 626, 655, 715], "ζ = 1/4*": [33, 33, 61, 83, 84, 150, 186, 213, 214, 266, 305, 305, 308, 348, 349, 464, 464, 492, 495, 502, 583, 583, 605, 620, 622, 662, 713], "ζ = 1/2": [53, 53, 74, 74, 89, 149, 189, 210, 210, 265, 302, 308, 308, 349, 349, 465, 465, 495, 495, 502, 586, 586, 604, 615, 615, 671, 710]}}, "density_of_states": {"bin_width_cm-1": 40, "percent_of_modes": [1, 9, 9, 4, 4, 7, 6, 8, 7, 0, 0, 4, 11, 3, 11, 6, 5, 4]}, "mean_frequency_cm-1": 365, "mean_frequency_by_element_cm-1": {"Ba": 91, "Mn": 324, "Ir": 193, "O": 447}, "debye_temperature_of_the_mean_frequency_K": 701, "widest_gap_cm-1": 97, "branch_groups": [{"branches": 7, "range_cm-1": [0, 189], "kinetic_energy_percent": {"Ba": 42, "Ir": 30, "O": 19}}, {"branches": 2, "range_cm-1": [195, 234], "kinetic_energy_percent": {"O": 83}}, {"branches": 4, "range_cm-1": [247, 315], "kinetic_energy_percent": {"O": 74, "Mn": 18}}, {"branches": 2, "range_cm-1": [328, 361], "kinetic_energy_percent": {"O": 55, "Mn": 36}}, {"branches": 5, "range_cm-1": [458, 564], "kinetic_energy_percent": {"O": 89}}, {"branches": 6, "range_cm-1": [574, 686], "kinetic_energy_percent": {"O": 92}}, {"branches": 1, "range_cm-1": [707, 715], "kinetic_energy_percent": {"O": 99}}], "zero_point_energy_meV_per_atom": 67.9, "vibrational_free_energy_meV_per_atom": {"50 K": 68, "100 K": 66, "200 K": 55, "298 K": 38, "600 K": -51, "1000 K": -224}, "vibrational_entropy_J_per_K_mol_atoms": {"50 K": 2.1, "100 K": 6.0, "200 K": 13.7, "298 K": 20.4, "600 K": 35.2, "1000 K": 47.3}, "isochoric_heat_capacity_J_per_K_mol_atoms": {"50 K": 3.7, "100 K": 7.9, "200 K": 14.7, "298 K": 18.7, "600 K": 23.0, "1000 K": 24.2}, "isochoric_specific_heat_at_298_K_J_per_g_K": 0.351, "mean_on_site_force_constant_N_per_m": {"Ba": 81, "Mn": 412, "Ir": 720, "O": 218}, "rms_displacement_along_one_axis_at_298_K_Å": {"Ba": 0.096, "Mn": 0.073, "Ir": 0.069, "O": 0.095}, "rms_displacement_along_one_axis_at_0_K_Å": {"Ba": 0.039, "Mn": 0.037, "Ir": 0.028, "O": 0.057}, "rms_displacement_by_axis_at_298_K_Å": {"Ba": {"c": 0.078, "perpendicular to c": 0.104}, "Mn": {"c": 0.084, "perpendicular to c": 0.067}, "Ir": {"c": 0.079, "perpendicular to c": 0.063}, "O": {"c": 0.102, "perpendicular to c": 0.091}}}, "structure": {"cell": {"a": 5.111, "c": 5.752}, "sites": [["Ba", "1a", 0, 0, 0], ["Mn", "1d", "1/3", "2/3", 0.5], ["Ir", "1f", "2/3", "1/3", 0.5], ["O", "6l", 0.0043, 0.384, 0.6838]], "relaxed_in": "r²SCAN+U (U = 1.7 eV on Mn)", "starting_structure": "a calculated one from the Alexandria database"}, "ground_state": {"method": "r²SCAN+U", "program": "dft", "energy_above_hull_meV_per_atom": 0, "magnetic_order": "antiferromagnetic"}, "notes_on_the_results": {"notes": ["The optical frequencies at Γ are without the shift of the longitudinal modes, which takes none above the highest.", "The zone's boundary is listed only where a wave doubles the cell. The softest mode there has 40% of its kinetic energy on Ba, 29% on Ir and 22% on O, and moves the atoms mostly perpendicular to c.", "The forces are those of its calculated antiferromagnetic order at 0 K.", "The remaining notes are on the crystal's structure and ground state.", "The crystal has moments on Ir, which has no U, and in our tests on such compounds the gap in r²SCAN+U was typically a third of HSE06's."]}, "run_times": {"this_property": ["r²SCAN+U single point, 47 runs (spin-polarised): from 20 s (18 atoms, 256 k-points) to 80 s (36 atoms, 128 k-points) on 16 vCPUs (AMD EPYC), summing to 43 min.", "PBEsol+U single point, 12 runs (18 atoms, spin-polarised): from 9 s (32 k-points, light settings) to 38 s (48 k-points) on 4 vCPUs (AMD EPYC), summing to 3.7 min.", "PBEsol+U single point (18 atoms, 256 k-points, spin-polarised): 14 s on 16 vCPUs (AMD EPYC).", "PBEsol+U search for the lowest filling of the orbitals, 2 runs (18 atoms, 12 k-points, spin-polarised, light settings): 7 to 10 s each on 4 vCPUs (AMD EPYC).", "PBEsol+U relaxation (18 atoms, 75 k-points, spin-polarised, 5 steps): 12 s on 16 vCPUs (AMD EPYC).", "PBEsol+U single point with band energies, 3 runs (18 atoms, 256 k-points, spin-polarised): from 14 s (bands at 16 k-points) to 28 s (bands at 87 k-points) on 16 vCPUs (AMD EPYC), summing to 63 s.", "PBEsol+U DFPT permittivity and Born charges with their ground state (18 atoms, 256 k-points, further k-points of its own for the field's response, spin-polarised): 39 s on 16 vCPUs (AMD EPYC).", "phonopy, phonon spectrum and thermal properties from given force constants (9 atoms): 3 s on 4 vCPUs (AMD EPYC).", "phonopy, phonon density of states from given force constants (9 atoms): 2 s on 4 vCPUs (AMD EPYC).", "phonopy, phonon dispersion from given force constants (9 atoms): 1 s on 4 vCPUs (AMD EPYC).", "Together these used 12 vCPU-hours."]}}